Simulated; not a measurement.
{"formula": "Sr4V4O11", "space_group": "Pm", "property": "refractive index and optical absorption", "method": {"name": "r²SCAN+U by independent particles, moved to HSE06's gap, without excitons, local fields, phonons or spin–orbit coupling", "program": "dft", "known_error": "We have no test on magnets, and in our tests on 54 other crystals with direct gaps over 1.2 eV, it missed the refractive index measured below the gap by 3% on average."}, "notes": ["HSE06 can hold up moments and open a false gap in a compound that is really a metal, as many with one d electron or a mixed valence are.", "The onsets share the error of HSE06's gap. In our tests on seven magnetic oxides of Ti or V, HSE06's gap was 0.9 to 2.2 eV wider than the measured one.", "Coordinates of k are in the reciprocal axes of the conventional cell.", "The remaining notes are on the crystal's structure and ground state.", "In our tests on oxides, the gap in r²SCAN with a U missed measured ones by 0.5 eV on average, and was about as often too wide as too narrow.", "r²SCAN+U can choose the wrong magnetic order, or give one to a crystal that really has none."], "caution": "Some of these results are doubtful; see the notes after them.", "structure": {"cell": {"a": 5.548, "b": 7.708, "c": 5.529, "beta": 90.72}, "sites": [["Sr", "2c", 0, 0.2295, 0], ["Sr", "2c", 0.4829, 0.2366, 0.5016], ["V", "1a", 0.506, 0, 0.9948], ["V", "1a", 0.9897, 0, 0.5014], ["V", "1b", 0.4586, 0.5, 0.0162], ["V", "1b", 0.9864, 0.5, 0.4824], ["O", "1a", 0.2489, 0, 0.2494], ["O", "1a", 0.2424, 0, 0.7568], ["O", "1a", 0.7413, 0, 0.7447], ["O", "1a", 0.7486, 0, 0.2451], ["O", "1b", 0.1974, 0.5, 0.2078], ["O", "1b", 0.2658, 0.5, 0.7266], ["O", "1b", 0.6924, 0.5, 0.3206], ["O", "2c", 0.5325, 0.2718, 0.98], ["O", "2c", 0.9871, 0.2478, 0.5087]], "relaxed_in": "r²SCAN+U (U = 1 eV on V)", "starting_structure": "a calculated one from the Open Quantum Materials Database"}, "values": {"refractive_index_at_long_wavelengths": 2.59, "electronic_permittivity": 6.7, "refractive_index_at_589_nm": 3.66, "refractive_index_at_589_nm_by_polarisation": {"at 45° from a": 2.49, "at 44° from c": 3.4, "along b": 5.12}, "birefringence_at_long_wavelengths": 0.232, "birefringence_at_589_nm": 2.63, "abbe_number": null, "onset_of_direct_absorption_at_1_per_μm_eV": 1.67, "onset_above_band_gap_eV": 0.08, "onset_of_direct_absorption_at_10_per_μm_eV": 1.86, "direct_absorption_at_589_nm_per_μm": 30, "efficiency_of_an_ideal_solar_cell_0.5_μm_thick_by_direct_absorption_percent": 28.0}, "ground_state": {"method": "r²SCAN+U", "program": "dft", "energy_above_hull_meV_per_atom": 31, "magnetic_order": "ferromagnetic", "kind_of_order_is_decided_in_this_method": false}, "notes_on_the_results": {"notes": ["Every transition is moved up by 1.17 eV, which makes the least direct gap 1.61 eV, as in HSE06. That is also its band gap, to within 0.02 eV.", "The transition across r²SCAN+U's least direct gap, at a point near k = (0.45, 0.5, −0.08), is weak: its Kane energy 2|p|²/m is 0.04 eV, as a mean over polarisations. No transition at that point up to 3.0 eV higher has a mean Kane energy of 1 eV.", "Some polarisation reaches 1 per μm at 1.61 eV, and at 1.75 eV all of them do, a spread of 0.14 eV. The first polarisation lies at 38° from a and the last at 14° from a, 52° apart.", "Up to 9 eV, the mean ε₂, smoothed, has peaks of 11 at 2.2 eV and 4.3 at 6.8 eV.", "Light of 589 nm lies above the direct gap, so the index there is the real part of a complex one, which we haven't tested and which can change fast with the wavelength. The mean index doesn't rise from 656 nm to 486, where it is 3.96 and 1.74, so it has no Abbe number.", "Sunlight (AM1.5G) offers 25.6 mA/cm² above the band gap of 1.60 eV, of which a film 500 nm thick on a mirror, with no reflection at its front, absorbs 23.5. With only the radiative loss of a perfect absorber with that gap, a film's efficiency would be 28.0%. That is as uncertain as the absorption near the edge.", "The shift exceeds the gap that it corrects, so the strength of the absorption near the edge is uncertain. Where that absorption is strong, the index is uncertain too, even at long wavelengths. In a magnet one shift for all transitions is crude, and those within an ion's own shell, which colour many such crystals, are missing.", "The remaining notes are on the crystal's structure and ground state.", "The magnetic order is undecided, since the runs disagree on how the lowest states rank."]}, "run_times": {"this_property": ["HSE06 single point with band energies (19 atoms, 45 k-points, bands at 14 k-points, spin-polarised): 2.3 min on 16 vCPUs (AMD EPYC).", "r²SCAN+U single point with independent-particle optics, 2 runs (19 atoms, 150 k-points, spin-polarised): 78 s (1 k-point for the optics, 62 empty bands) and 14 min (94 empty bands) on 16 vCPUs (AMD EPYC).", "Together these used 4.6 vCPU-hours."]}}